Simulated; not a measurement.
{"formula": "ZrAgAu2", "space_group": "Pmmn", "property": "relaxed structure and formation energy", "method": {"name": "r²SCAN", "program": "our DFT code", "known_error": "On alloys and other crystals with few anions or none in our tests, it missed measured formation enthalpies by 0.05 eV per atom and volumes by 1.5% on average. Its competing phases and elements may have used any of our builds. Put on one zero, their energies agreed within 0.13 meV per atom in nine of ten, but about one magnetic run in fifty ended in another state."}, "notes": ["A learned potential took the relaxation's first steps, and DFT finished it. No distortion of lower symmetry was looked for, except any that an order of spins or orbitals brings, so the crystal may be unstable against one.", "The values with spin–orbit coupling rest on a further run, with no atom moved. All the others leave it out. In our tests on six compounds, our DFT code and VASP differed by 0.01 eV per atom on average in the coupling's effect on the formation energy.", "The hull is built from a list of measured and predicted phases of these elements, in the same method. Most of those were relaxed by a learned potential and then loosely by DFT, which in a few left the potential's cell as it was.", "In our tests the cohesive energies of 22 transition metals missed by 0.4 eV per atom on average, and a compound carries its elements' errors in proportion.", "The states at the Fermi level are averaged over about 0.1 eV.", "The formation energy is relative to ω-Zr (lower in r²SCAN than its usual form), fcc Ag and fcc Au.", "Our list of phases has no other structure of this formula, so none was compared."], "structure": {"origin_choice": 2, "cell": {"a": 4.808, "b": 6.3, "c": 4.829}, "sites": [["Zr", "2a", 0.25, 0.25, 0.182], ["Ag", "2b", 0.25, 0.75, 0.1877], ["Au", "4e", 0.25, 0.5049, 0.6856]], "relaxed_in": "r²SCAN", "before_relaxation": {"source": "a calculated one from the Alexandria database", "space_group": "Pmmn", "origin_choice": 2, "cell": {"a": 4.857, "b": 6.317, "c": 4.888}, "sites": [["Zr", "2a", 0.25, 0.25, 0.1795], ["Ag", "2b", 0.25, 0.75, 0.1858], ["Au", "4e", 0.25, 0.5052, 0.6847]]}}, "values": {"formation_energy_eV_per_atom": -0.441, "energy_above_hull_meV_per_atom": 37, "cohesive_energy_eV_per_atom": 4.29, "band_gap_eV": 0.0, "states_at_fermi_level_per_eV_per_atom": 0.51, "unenhanced_sommerfeld_coefficient_mJ_per_K2_per_mol_of_atoms": 1.2, "density_g_per_cm3": 13.46, "volume_Å3_per_atom": 18.29, "magnetic_order": "none", "formation_energy_with_spin_orbit_eV_per_atom": -0.464, "band_gap_with_spin_orbit_eV": 0.0, "states_at_fermi_level_with_spin_orbit_per_eV_per_atom": 0.46, "dimensions_of_bonding": 3, "is_polar": false, "nearest_neighbours_Å": {"Ag–Au": 2.86, "Zr–Au": 2.89}, "neighbours": {"Zr": "8 Au (2 at 2.89, 2 at 2.91 and 4 at 2.93 Å) and 4 Ag (2 at 2.99 and 2 at 3.15 Å) [anticuboctahedron]", "Ag": "8 Au (2 at 2.86, 2 at 2.87 and 4 at 2.96 Å) and 4 Zr (2 at 2.99 and 2 at 3.15 Å) [anticuboctahedron]", "Au": "4 Ag (1 at 2.86, 1 at 2.87 and 2 at 2.96 Å), 4 Zr (1 at 2.89, 1 at 2.91 and 2 at 2.93 Å) and 4 Au (2 at 3.00, 1 at 3.09 and 1 at 3.21 Å) [anticuboctahedron]"}, "lowest_mixture_of_other_formulas": [{"formula": "ZrAu2", "space_group": "I4/mmm", "share_of_atoms": 0.75, "formation_energy_eV_per_atom": -0.637, "structure_is_from": "the Materials Project"}, {"formula": "Ag", "share_of_atoms": 0.25}], "energy_above_that_mixture_meV_per_atom": 37}, "notes_on_the_results": {"notes": ["No lower state came from starting with parallel or opposed spins."]}, "run_times": {"relaxation_and_ground_state": ["The learned potential PET-MAD, first guess at the structure, which DFT may not use (8 atoms): 15 s on 4 vCPUs (AMD EPYC).", "Our DFT code, r²SCAN single point, 10 runs (8 atoms): from 10 s (200 k-points, light settings) to 24 s (200 k-points, spin-polarised, light settings) on 4 vCPUs (AMD EPYC), summing to 2.6 min.", "Our DFT code, r²SCAN single point, 4 runs (16 atoms, spin-polarised, light settings): from 13 s (108 k-points) to 14 s (5×5×5 k-mesh) on 16 vCPUs (AMD EPYC), summing to 54 s.", "Our DFT code, r²SCAN relaxation (8 atoms, 240 k-points, 5 steps): 10 s on 16 vCPUs (AMD EPYC).", "Our DFT code, r²SCAN single point with band energies (8 atoms, 288 k-points, bands at 264 k-points): 10 s on 16 vCPUs (AMD EPYC).", "Our DFT code, r²SCAN single point with density of states (8 atoms, 180 k-points, 1,440-point k-mesh for the density of states): 14 s on 16 vCPUs (AMD EPYC).", "Our DFT code, r²SCAN+SOC single point with density of states (8 atoms, 180 k-points, 1,440-point k-mesh for the density of states): 42 s on 16 vCPUs (AMD EPYC).", "Together these used 46 vCPU-minutes."]}}